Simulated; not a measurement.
{"molecule": "InCl2Br", "what": "The cross section and rate for the ionisation of bromodichloroindium by electrons, with its polarisability, in the gas", "formula": "BrCl2In", "about": "Each species is calculated as one molecule in vacuum, in its lowest form found. Molecules are chosen to fill series, and some have never been made.", "series": ["The ions of MCl2Br, in the gas", "The ions of InBrX2, in the gas", "The ions of InCl2X, in the gas", "The ions of InClₙBr, in the gas", "The ions of InCl₃₋ₙBrₙ, in the gas"], "method": {"structure": "The lowest form found of the neutral, a singlet, from starts that the learned potential OrbMol-v2 proposed. It was relaxed in ωB97X-D3(BJ), in PySCF.", "cross_section": "The binary-encounter-Bethe (BEB) model of Kim and Rudd (Phys. Rev. A 50, 3954), a formula with no fitted constant, on the binding and kinetic energies of Hartree–Fock orbitals from PySCF 2.15.1. Those are in def2-TZVP. The level with the largest share (94%) of the orbital that ωB97X-D3(BJ)'s ion lacks is moved to ωB97M-V's vertical ionisation energy, as is any that lies above that, and the others keep Hartree–Fock's energies, which are often too deep. The rates depend strongly on those levels, so they're rougher than the peak. It's the total over all the ions that a collision gives, but leaves out excitation followed by autoionisation. Orbitals of like energies are listed together. Atoms beyond Ne have that basis uncontracted, and SBKJC core potentials, after Huo and Kim (Chem. Phys. Lett. 319, 576). Ionisation from those cores is left out.", "on_G₀W₀'s_levels": "The same sum, on ωB97X-D3(BJ)'s orbitals in that basis, with their binding energies from PySCF's G₀W₀ (density-fitted, by analytic continuation), and with no level moved. Each estimates a band of the photoelectron spectrum, without spin–orbit coupling, though beyond about 20 eV a real band often breaks up into satellites. Levels that DFT puts deeper than 40 eV only keep DFT's energies, and are marked so. A level's make-up is Löwdin's, in the free atoms' orbitals.", "dipole_and_polarisability": "ωB97M-V without its VV10 term, in PySCF, with all electrons in x2c-TZVPPall and diffuse functions. The polarisability is the electronic part alone, from the dipole in small static fields."}, "checks_against_measurements": ["On 13 measured peak cross sections of main-group molecules (etchants, CO2 and halides of Si, Ga, Ge and Sn), BEB on Hartree–Fock's levels is off by a mean of 1.54 Å² (20.6%), and it misses the limits that were set beforehand (20% in values, 50% in their differences, and 85% of those with the right sign). Its mean signed error is -9.8%, and its largest is 3.71 Å². Its differences between related molecules are 38% off, and 10 of the 11 that are clearly not zero have the right sign. On those 13, BEB on G₀W₀'s levels is off by 22.7%, and misses the limits too. On 7 more (alcohols, oxides of nitrogen and C2H2), which are too few to judge, the two are off by 12.5% and 20.6%, or 16.1% and 19.5% with a rough value for SiMe4.", "The rates, and the cross sections away from the peak, aren't checked.", "On 240 measured photoelectron bands up to 20 eV, of 50 small closed-shell molecules with no metal (matched in order), G₀W₀ is off by a mean of 0.24 eV (1.6%) and at most 1.0 eV, which passes the limit of 3% that was set beforehand. On 58 measured first bands of closed shells, many with heavy atoms, G₀W₀ is off by a mean of 0.15 eV (1.3%) and at most 0.5 eV, which passes the limit of 3% that was set beforehand. Radicals' aren't checked.", "On 16 measured polarisabilities (of hydrides, halides, three metallocenes and OsO4), ωB97M-V is off by a mean of 0.31 Å³ (3.6%), which passes the limit of 6% that was set beforehand, as do its trends. It had no case like this one, so this counts as unchecked."], "vertical_ionisation_energy_eV": {"ωB97M-V": 11.12, "PBE0-D3(BJ)": 10.94, "r²SCAN-D4": 10.67, "B2GP-PLYP-D3(BJ)": 11.13, "CCSD(T)": 11.2}, "Hartree–Fock_orbitals_[binding_eV,kinetic_eV,electrons]": [[11.9, 19.6, 2, "moved to the ionisation energy"], [12.0, 18.5, 2], [12.5, 25.5, 2], [12.8, 24.3, 4], [13.3, 21.5, 2], [13.7, 20.6, 2], [13.9, 23.9, 2], [16.1, 21.4, 2], [27.9, 31.7, 2], [28.7, 51.2, 4], [30.4, 122.8, 4], [30.8, 104.7, 2], [31.2, 84.8, 4], [99.8, 89.6, 6], [147.0, 59.7, 2]], "BEB_cross_section_Å²": {"12 eV": 0.116, "15 eV": 1.75, "20 eV": 5.12, "30 eV": 9.19, "50 eV": 12.5, "70 eV": 13.1, "100 eV": 12.6, "200 eV": 9.98, "500 eV": 5.9, "1000 eV": 3.6}, "its_peak": {"eV": 71, "Å²": 13.1}, "BEB_rate_coefficient_for_Maxwellian_electrons_m³_per_s": {"kT = 2 eV": {"value": 2.2e-16, "with_the_methods'_highest_and_lowest_ionisation_energies": [2.2e-16, 2.5e-16]}, "kT = 3 eV": {"value": 2.3e-15, "with_the_methods'_highest_and_lowest_ionisation_energies": [2.3e-15, 2.4e-15]}, "kT = 5 eV": {"value": 1.7e-14, "with_the_methods'_highest_and_lowest_ionisation_energies": [1.7e-14, 1.8e-14]}, "kT = 10 eV": {"value": 9.2e-14, "with_the_methods'_highest_and_lowest_ionisation_energies": [9.1e-14, 9.4e-14]}}, "on_G₀W₀'s_levels": {"G₀W₀_levels_[binding_eV,kinetic_eV,electrons,make-up]": [[11.4, 19.8, 4, "88% Br 4p"], [11.9, 25.9, 4, "86% Cl 3p"], [12.1, 24.3, 2, "99% Cl 3p"], [12.5, 21.2, 2, "81% Cl 3p"], [13.0, 21.0, 2, "49% Cl 3p, 38% Br 4p"], [13.2, 24.2, 2, "82% Cl 3p"], [15.3, 21.7, 2, "46% Cl 3p, 29% In 5s"], [24.2, 53.6, 2, "48% Br 4s, 33% In 4d"], [24.5, 64.1, 2, "51% Cl 3s, 41% In 4d"], [25.0, 65.5, 2, "44% In 4d, 37% Cl 3s"], [26.6, 82.3, 2, "67% In 4d, 27% Br 4s"], [26.6, 121.3, 4, "100% In 4d"], [26.8, 69.0, 4, "55% In 4d, 38% Cl 3s"], [87.3, 89.8, 6, "100% In 4p", "DFT's"], [130.4, 60.4, 2, "100% In 4s", "DFT's"]], "BEB_cross_section_Å²": {"12 eV": 0.171, "15 eV": 2.34, "20 eV": 5.98, "30 eV": 10.4, "50 eV": 13.9, "70 eV": 14.5, "100 eV": 13.9, "200 eV": 11.0, "500 eV": 6.45, "1000 eV": 3.93}, "its_peak": {"eV": 70, "Å²": 14.5}, "BEB_rate_coefficient_for_Maxwellian_electrons_m³_per_s": {"kT = 2 eV": 2.9e-16, "kT = 3 eV": 2.9e-15, "kT = 5 eV": 2e-14, "kT = 10 eV": 1.1e-13}, "agreement": "Its first level, at 11.31 eV, is 1% above ωB97M-V's vertical ionisation energy without its spin–orbit shift. Its peak is 11% above that on Hartree–Fock's levels, and its rate at kT = 3 eV is 25% above theirs."}, "in_ωB97M-V": {"dipole_moment_D": 0.5, "mean_polarisability_Å³": 12.6}, "atoms_in_ωB97X-D3(BJ)_Å": "In 0.000 0.000 0.000; Cl 0.613 -1.379 -1.718; Cl -0.022 2.258 -0.359; Br -0.609 -0.907 2.150", "run_times": ["ωB97X-D3(BJ) relaxations of a neutral species, with its vibrations, and its single points in four functionals and with spin–orbit coupling, and its ions at that structure, its Hartree–Fock orbitals and its dipole in small fields, in PySCF (4 atoms): 366 s on 4 vCPUs (AMD EPYC).", "ωB97X-D3(BJ) single points of a neutral and its cation, with the neutral's Hartree–Fock orbitals and G0W0 levels, in PySCF (4 atoms): 48 s on 4 vCPUs (AMD EPYC)."]}